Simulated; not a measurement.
{"formula": "CrP2O7", "space_group": "P2_1/c", "property": "Bader charges", "method": {"name": "r²SCAN+U (U = 1 eV on Cr), with Bader's analysis of the density", "program": "our DFT code", "known_error": "In our tests on over 100 crystals, our DFT code's and VASP's mean charges of an element differed by 0.01 e in the median, and by about 0.3 e at most, in perchlorates, where our DFT code's match a calculation with all the electrons."}, "notes": ["Sites are numbered by element in the order of the structure's list, and are given only where an element's atoms differ by 0.05 e or more.", "A Bader charge is not an oxidation state: in a salt it's usually smaller, and in an alloy it also counts how the atoms share the space.", "Our own script averages the atoms' charges, and gives any maximum of the density on a bond between two like atoms of a non-metal or metalloid to those atoms.", "The remaining notes are on the crystal's structure and ground state.", "r²SCAN+U can choose the wrong magnetic order, or give one to a crystal that really has none."], "structure": {"cell": {"a": 7.091, "b": 7.97, "c": 9.205, "beta": 110.29}, "sites": [["Cr", "4e", 0.2242, 0.0078, 0.2529], ["P", "4e", 0.1756, 0.7005, 0.4484], ["P", "4e", 0.4234, 0.2375, 0.5564], ["O", "4e", 0.0389, 0.5791, 0.3295], ["O", "4e", 0.1402, 0.6182, 0.8991], ["O", "4e", 0.1687, 0.676, 0.6103], ["O", "4e", 0.2908, 0.1464, 0.1054], ["O", "4e", 0.3091, 0.1845, 0.3894], ["O", "4e", 0.3936, 0.6498, 0.4504], ["O", "4e", 0.4907, 0.5884, 0.8382]], "relaxed_in": "r²SCAN+U (U = 1 eV on Cr)", "starting_structure": "a calculated one from the Materials Project"}, "values": {"mean_charges_e": {"Cr": 2.22, "P": 3.9, "O": -1.43}, "charges_of_unlike_sites_e": {"O1": -1.35, "O2": -1.43, "O3": -1.41, "O4": -1.46, "O5": -1.37, "O6": -1.59, "O7": -1.43}, "mean_basin_volumes_Å3": {"Cr": 6.7, "P": 2.8, "O": 15.2}}, "ground_state": {"method": "r²SCAN+U", "program": "our DFT code", "energy_above_hull_meV_per_atom": 23, "magnetic_order": "ferromagnetic"}, "notes_on_the_results": {"notes": ["The basins leave out 3% of the cell, where the density is under 0.001 electrons per bohr³.", "The remaining notes are on the crystal's structure and ground state.", "In our tests on oxides of tetravalent or pentavalent Cr, so narrow a gap in r²SCAN with a U was typically a quarter of HSE06's. So it may be several times too narrow, though the only one that we could set against measurement was too wide."]}, "run_times": {"this_property": ["Our DFT code, r²SCAN+U single point with Bader charges (40 atoms, 128 k-points, spin-polarised): 2.1 min on 16 vCPUs (AMD EPYC)."]}}